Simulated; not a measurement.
{"fragment": "cyclo[CH2CH2CH2CH2CH2]", "formula": "C5H10", "face": "ScSi(010)", "about": "Part of a network of reactions for the thermal atomic layer deposition of ScSi on itself. The slab was cut from the crystal at rev-vdW-DF2's lattice (a = 3.975, b = 9.870, c = 3.658 Å), and is 7.6 Å thick, with its lowest 50% of atoms held and Sc and Si outermost. In rev-vdW-DF2 it had the lowest surface energy of 26 endings of 9 low-index faces that aren't polar, each in its smallest cell, at chemical potentials midway between those of the film's equilibria with its two neighbouring solids. In rev-vdW-DF2's tests of this slab with Cl, CO and an adatom, a finer k-mesh than the energies' moved an energy of adsorption by up to 0.01 eV (0.6%), a wider cell (where the site was the same) by 0.007 eV (0.3%), and more held layers by 0.02 eV (1.1%), where the percentages are of those energies' mean size. Its low work function can bring the program's warning of density in the vacuum, but 7.5 Å more vacuum moved the energies of HN(CH₃)₂, CH₃ and Br by at most 0.001 eV (0.1% of their binding).", "method": "Plane-wave PAW DFT. rev-vdW-DF2 made the structures and vibrations, from starts that learned potentials proposed, and r²SCAN+rVV10, optB88-vdW and RPBE are single points on those structures. optB88-vdW is close kin to rev-vdW-DF2, so their agreement shows little, and RPBE has no dispersion, so it binds large fragments too weakly. A star marks what is adsorbed. Each fragment is alone in its cell on a clean face, where a film that grows is crowded and rough. Energies are electronic, with no zero-point energy unless they say so. The slab is Sc32Si32, with its lowest 32 atoms held, in a cell of 1.16 nm² by 27.5 Å, with a dipole correction. Its k-mesh is 2×2 shifted for structures and 3×3 for energies, which are extrapolated from a Gaussian smearing of 0.2 eV. Each energy had a search for lower electronic states. rev-vdW-DF2's also tested for a magnet, and the other methods have spin only where it found one. Free molecules and solids were relaxed in rev-vdW-DF2 too, in cells and meshes of their own, and each method has one cutoff for them and the slab. Atoms count as bonded within 1.22 times the sum of their covalent radii plus 0.1 Å, and hollows of different stacking aren't told apart. Wavenumbers are with the slab held still, so by the reduced mass the stretch of a bond to one of its atoms is too low, by up to about half where that atom is much the lighter.", "search": "The learned potential PET-MAD relaxed 112 starts, which were made by docking it at random sites. It then tried 96 changes to the lowest. Another learned potential relaxed 144 more starts. DFT relaxed 5 of the proposed structures.", "known_errors": ["Against 9 binding energies of H, O and small molecules on Ru, Rh and Ir, derived from measurements, the mean absolute error was 0.33 eV (29% of the mean size) in rev-vdW-DF2, 0.49 (43%) in r²SCAN+rVV10, 0.33 (29%) in optB88-vdW and 0.29 (25%) in RPBE. In rev-vdW-DF2, all of them were too strong. RPBE's error is mostly that of NH₃ and two alkanes, which it binds too weakly or not at all. In rev-vdW-DF2, 7 differences between them of over 0.2 eV (0.61 on average) were 25% off, and 100% had the right sign. So rev-vdW-DF2 missed our pass mark (0.2 eV and 25%, with differences under 50% off and 85% right in sign). Trends between faces are barely tested. No measured case had a halogen, a precursor or a large ligand, or was on Mo or a compound.", "A random 75 early fragments were searched again, about three times as hard and from another seed. In rev-vdW-DF2 that found a state over 0.1 eV lower (3% of a mean formation energy) in 6 of them, by at most 0.8 eV. The larger ones among them had had about 50 to 65 starts on PET-MAD, where later ones have 112."], "adsorption_energy_eV": {"reaction": "cyclo[CH2CH2CH2CH2CH2](g) → cyclo[CH2CH2CH2CH2CH2]*", "rev-vdW-DF2": -0.57, "r²SCAN+rVV10": -0.61, "optB88-vdW": -0.63, "RPBE": 0.15, "range": "0.78 eV, 159% of their mean size (0.06 eV without RPBE)", "signs": "differ, but only by RPBE's"}, "formation_energy_eV": {"reaction": "5 CH4(g) → cyclo[CH2CH2CH2CH2CH2]* + 5 H2(g)", "rev-vdW-DF2": 2.89, "r²SCAN+rVV10": 3.32, "optB88-vdW": 2.85, "RPBE": 4.25, "range": "1.40 eV, 42% of their mean size (0.47 eV without RPBE)", "signs": "agree"}, "desorption": {"about": "Whole, by detailed balance with an ideal gas, assuming that every collision sticks with no barrier, on 15 sites a nm². It may react sooner. The adsorbate's atoms vibrate harmonically on a rigid slab, with imaginary modes and those under 50 cm⁻¹ raised to that, which understates the entropy of what is loosely bound.", "°C": [200, 300, 400], "rev-vdW-DF2_zero_point_change_on_adsorbing_eV": 0.01, "free_energy_of_adsorption_at_10_Pa_eV": {"rev-vdW-DF2": [0.69, 0.94, 1.19], "r²SCAN+rVV10": [0.65, 0.9, 1.15], "optB88-vdW": [0.63, 0.89, 1.14]}, "log10_rate_constant_per_s": {"rev-vdW-DF2": [11.3, 12.2, 12.8], "r²SCAN+rVV10": [10.9, 11.9, 12.5], "optB88-vdW": [10.7, 11.7, 12.4], "range": [0.6, 0.5, 0.4]}, "unbound_at_this_structure_or_too_weakly_bound_for_a_rate_in": ["RPBE"]}, "in_rev-vdW-DF2": {"bonded": "no bond to the slab", "bonds_to_the_slab_Å": "none, and the nearest contact is 2.39 Å", "own_bonds_Å": {"C1–C4": 1.54, "C4–C7": 1.55, "C7–C10": 1.54, "C1–C13": 1.53, "C10–C13": 1.53}, "bader_charge_e": -0.15, "bader_charges_e": {"C1": 0.04, "C4": -0.03, "C7": -0.03, "C10": 0.04, "C13": 0.04}, "work_function_eV": {"clean": 2.93, "with_it": 2.58}, "largest_move_of_a_slab_atom_Å": 0.04, "wavenumbers_cm-1": "32 47 67 91 114 128 259 282 546 622 829 845 860 885 892 892 962 982 1020 1027 1130 1144 1178 1193 1221 1223 1254 1282 1296 1299 1437 1440 1451 1488 1502 2764 2778 2835 2837 2926 2940 2945 2994 2996 3000", "poses_and_their_eV_above_it_on_the_structures_mesh": [["no bond to the slab", 0.0], ["no bond to the slab", 0.08], ["C to 1 Sc; H to 1 Sc", 0.09]], "structure_Å": "C1 0.00 0.00 4.15; H2 0.64 -0.79 4.57; H3 -1.04 -0.32 4.27; C4 0.37 0.24 2.67; H5 0.78 -0.68 2.20; H6 -0.54 0.58 2.12; C7 1.42 1.38 2.67; H8 1.00 2.25 2.12; H9 2.37 1.05 2.20; C10 1.63 1.77 4.15; H11 2.47 1.19 4.57; H12 1.86 2.83 4.27; C13 0.32 1.34 4.82; H14 0.40 1.27 5.92; H15 -0.47 2.07 4.59"}, "run_times": ["a search for a fragment's poses with the learned potential PET-MAD (79 atoms): 533 s on 16 vCPUs (AMD EPYC).", "relaxations with a learned potential, and not DFT (79 atoms): 24 s on one shared H100.", "rev-vdW-DF2 relaxation of a slab, 6 runs (64 to 79 atoms): 66 to 655 s each on 16 vCPUs (AMD EPYC, Intel Xeon).", "rev-vdW-DF2 single point on a slab, with a search for lower electronic states, 4 runs (64 to 79 atoms): 44 to 457 s each on 16 vCPUs (AMD EPYC, Intel Xeon).", "r²SCAN+rVV10 single point on a slab, with a search for lower electronic states, 2 runs (64 to 79 atoms): 287 to 309 s each on 16 vCPUs (Intel Xeon).", "optB88-vdW single point on a slab, with a search for lower electronic states, 2 runs (64 to 79 atoms): 57 to 63 s each on 16 vCPUs (Intel Xeon).", "RPBE single point on a slab, with a search for lower electronic states, 2 runs (64 to 79 atoms): 38 to 78 s each on 16 vCPUs (AMD EPYC, Intel Xeon).", "rev-vdW-DF2 force constants of an adsorbate by finite differences in the DFT code, 3 runs (79 atoms): 414 to 903 s each on 16 vCPUs (AMD EPYC, Intel Xeon)."]}